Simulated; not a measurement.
{"formula": "LiCaYBr6", "space_group": "P-31c", "property": "point defect", "of": {"defect": "Br vacancy"}, "method": {"name": "HSE06 supercell at one k-point, with the atoms held where r²SCAN+rVV10 left them after a search in PBEsol, and corrected for its size", "program": "VASP 6.6.1, with our DFT code for the band gap and the permittivities, and pydefect 0.10.1 for the correction", "known_error": "Seven anion vacancies' levels were 0.5 eV from measured ones on average."}, "notes": ["Charges from +1 to −1 were calculated, in a supercell of 54 atoms whose images lie 12.0 Å apart. There, at one mean-value k-point, away from Γ, VASP relaxed eight defect structures with PBEsol, and then, with r²SCAN+rVV10, the best at each charge that the defect held. A relaxation stops, often at its first step in the second functional, once it is predicted to gain under 4 meV more in the first or 8 meV in the second, and that gain is counted. One that runs out of steps may have up to 50 meV left. The size correction (after Kumagai and Oba) uses a static permittivity of 8.3 to 8.7 by axis.", "Only the nearest neighbours are listed, so longer bonds may be left out.", "The remaining notes are on the crystal's structure and ground state.", "The gap of a halide in r²SCAN+rVV10 is typically 25 to 35% too narrow, by our tests."], "caution": "Some of these results are doubtful; see the notes after them.", "values": {"host_band_gap_eV": 5.22, "stable_charges": [1, 0, -1], "transition_levels": [{"charges": "+1/0", "above_valence_band_eV": 4.27, "below_conduction_band_eV": 0.95}, {"charges": "0/-1", "above_valence_band_eV": 4.75, "below_conduction_band_eV": 0.47}]}, "structure": {"cell": {"a": 6.932, "c": 12.756}, "sites": [["Li", "2c", "1/3", "2/3", 0.25], ["Ca", "2b", 0, 0, 0], ["Y", "2d", "2/3", "1/3", 0.25], ["Br", "12i", 0.0074, 0.3499, 0.127]], "relaxed_in": "r²SCAN+rVV10", "starting_structure": "a calculated one from the Alexandria database"}, "ground_state": {"method": "r²SCAN+rVV10", "program": "our DFT code", "energy_above_hull_meV_per_atom": 9, "magnetic_order": "none"}, "notes_on_the_results": {"notes": ["VASP then ran HSE06 on three of the defect's structures and on the perfect cell, with the atoms held. Those are the states that were stable in r²SCAN or might become so, and the hybrid hasn't tested any other charge. The valence-band top is the perfect cell's highest level, moved by r²SCAN's step from its k-point to the true top, and the gap of 5.2 eV is HSE06's by our DFT code.", "As the Fermi level rises through the gap, the defect's charge goes from +1 to 0, then −1. (+1/0) lies 4.27 eV above the valence-band top and 0.95 eV below the conduction-band bottom. (0/−1) lies 4.75 eV above the valence-band top and 0.47 eV below the conduction-band bottom.", "Counting from the valence-band top, the study from r²SCAN+rVV10's energies, in the same gap, has (+1/0) at 4.05 eV; (0/−1) at 4.79 eV.", "At a charge of +1, its nearest Li (at first 2.73 Å away) moves about 0.35 Å outwards, its nearest Y (at first 2.79 Å away) moves about 0.45 Å outwards, and its nearest Ca (at first 2.90 Å away) moves about 0.35 Å outwards. At a charge of 0, with one unpaired electron and 72% of the atoms' spin on one Y, its nearest Li (at first 2.73 Å away) moves about 0.05 Å outwards, its nearest Y (at first 2.79 Å away) moves about 0.15 Å inwards, and its nearest Ca (at first 2.90 Å away) moves about 0.2 Å inwards. At a charge of −1, one Ca atom nearby moves 1.0 Å towards the site, and then has 4 Br at 3.01 to 3.03 Å.", "In the study in r²SCAN, the last electron at a charge of −1 is bound hardly more deeply, if at all, than one that traps itself in the perfect crystal, which gains 0.31 eV with its self-interaction avoided. So it may belong or pass to the host, and that charge may not be stable. HSE06 often makes so wide a gap too narrow, by a few tenths of an eV or, in the widest, by over 2 eV, so levels may lie further from one edge or both than is given, and one just inside the true gap may be missed."]}, "run_times": {"this_property": ["Our DFT code, r²SCAN single point, 2 runs (18 atoms): 13 s (32 k-points) and 17 s (75 k-points) on 4 vCPUs (Intel Xeon).", "Our DFT code, r²SCAN single point with band energies (18 atoms, 32 k-points, bands at 25 k-points): 7 s on 16 vCPUs (Intel Xeon).", "Our DFT code, r²SCAN single point with band energies, 2 runs (18 atoms): 18 s (48 k-points, bands at 4 k-points) and 19 s (32 k-points, bands at 9 k-points) on 4 vCPUs (Intel Xeon).", "Our DFT code, HSE06 single point (18 atoms, 12 k-points): 29 s on 16 vCPUs (Intel Xeon).", "Our DFT code, r²SCAN DFPT Γ-point phonons, permittivity and Born charges with their ground state (18 atoms, 32 k-points, further k-points of its own for the field's response): 39 s on 16 vCPUs (Intel Xeon).", "pydefect, finite-size charge corrections, 9 runs: 1 to 3 s each on 4 vCPUs, summing to 20 s.", "Its runs, timed or not, include those on the perfect crystal, and the semilocal search for the defect's structures."]}}